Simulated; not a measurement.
{"formula": "Cu2NiO2", "space_group": "C2/c", "property": "magnetic ground state among collinear orders", "method": {"name": "r²SCAN+U (U = 2.4 eV on Ni)", "program": "dft", "known_error": "On oxides and halides with a U in our tests, it told rightly whether a magnet has a net moment or is an antiferromagnet in 158 of 184, missed measured ordered moments by 0.3 μB on average, and gave an order to 10 of 11 that really have none. Its competing phases and elements may have used any of our builds. Put on one zero, their energies agreed within 0.13 meV per atom in nine of ten, but about one magnetic run in fifty ended in another state."}, "notes": ["The moments are spins alone, and a site's is that within a sphere whose radius is about 0.4 of its atom's shortest bond.", "A label such as Cu1 counts that element's sites, in the structure's order.", "r²SCAN binds monovalent Cu in oxides too weakly against divalent Cu and the metal, by about 0.1 eV for each Cu atom in our test against measurement. So it makes Cu₂O unstable against CuO and Cu, though the real one is stable.", "In our tests on oxides of divalent Mn or Ni, the gap in r²SCAN with a U was mostly too narrow, by up to 1.8 eV."], "caution": "Some of these results are doubtful; see the notes after them.", "values": {"magnetic_order": "antiferromagnetic", "kind_of_order_is_decided_in_this_method": true, "net_moment_μB_per_formula_unit": 0.0, "site_moments_μB": {"Cu1": [0.03, -0.03], "Ni": [1.58, -1.58], "O": [0.09, -0.09]}, "list_of_orders": [{"order": "the ground state's order (spins opposed in none of the Ni–Ni pairs at 2.90 Å, all at 4.13 Å and all at 6.04 Å)", "energy_meV_per_magnetic_atom": -2.1}, {"order": "spins opposed in none of the Ni–Ni pairs at 2.90 Å, half at 4.13 Å and half at 6.04 Å", "energy_meV_per_magnetic_atom": -0.8}, {"order": "parallel spins", "energy_meV_per_magnetic_atom": 0}, {"order": "spins opposed in half of the Ni–Ni pairs at 2.90 Å, none at 4.13 Å and none at 6.04 Å", "energy_meV_per_magnetic_atom": 2.0}, {"order": "spins opposed in all of the Ni–Ni pairs at 2.90 Å, none at 4.13 Å and none at 6.04 Å", "energy_meV_per_magnetic_atom": 5.5}]}, "structure": {"cell": {"a": 7.526, "b": 8.29, "c": 5.3, "beta": 130.69}, "sites": [["Cu", "4a", 0, 0, 0], ["Cu", "4c", 0.25, 0.25, 0], ["Ni", "4e", 0, 0.4294, 0.25], ["O", "8f", 0.1989, 0.4183, 0.7332]], "relaxed_in": "r²SCAN+U (U = 2.4 eV on Ni)", "starting_structure": "a calculated one from the Alexandria database"}, "ground_state": {"method": "r²SCAN+U", "program": "dft", "energy_above_hull_meV_per_atom": 168}, "notes_on_the_results": {"notes": ["By their coarse meshes of k-points, the list's energies can be several meV off.", "Another structure of this formula, one built by analogy with a form of Ag₂NiO₂, in space group R-3m, lies 8 meV per atom below the crystal.", "Spins are parallel out to 2.90 Å, and opposed in all of the Ni–Ni pairs at 4.13 Å and in none at 5.30 Å. The spins form alternating (100) layers, 2.9 Å apart.", "This is the lowest state found from 12 collinear starts. The list's distances and energies, per Ni, are from rougher runs with fewer k-points, on the structure relaxed from parallel spins. With the full k-points, and relaxed only where that promised a gain, this state lies 2.1 meV per Ni below parallel spins. Relaxing this order promised next to no gain, so its structure is the one to which the parallel start relaxed. The list leaves out further states, from +2.3 up.", "The electrons with a U may settle in several states, and this is the lowest that a search found in this cell."]}}